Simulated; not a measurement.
{"formula": "RbNa2NiO2", "space_group": "I4/mmm", "property": "effective masses", "method": {"name": "r²SCAN without spin–orbit coupling or phonons, as the bare bands' conductivity masses, averaged over each edge's carriers at 300 K", "program": "The DFT code and BoltzTraP2 26.3.1"}, "notes": ["A carrier's mass is the harmonic mean over directions.", "The distance to the next band is the least at one k-point, among the states within 0.1 eV of the edge.", "The masses are averaged over magnetic domains.", "The moments are held in their order, which a real crystal may have lost at 300 K. Another order, even of nearly the same energy, can halve or double a heavy mass.", "The remaining notes are on the crystal's structure and ground state.", "r²SCAN can choose the wrong magnetic order, or give one to a crystal that really has none."], "caution": "Some of these results are doubtful; see the notes after them.", "structure": {"cell": {"a": 4.619, "c": 9.465}, "sites": [["Rb", "2a", 0, 0, 0], ["Na", "4d", 0, 0.5, 0.25], ["Ni", "2b", 0, 0, 0.5], ["O", "4e", 0, 0, 0.3139]], "relaxed_in": "r²SCAN", "starting_structure": "a calculated one from the Materials Project"}, "values": {"electron_mass_mₑ": 29, "electron_masses_by_direction_mₑ": {"in the ab plane": 50, "along c": 16}, "electron_density_of_states_mass_mₑ": 18, "effective_density_of_conduction_states_at_300_K_per_cm3": 1.9e+21, "distance_to_the_next_conduction_band_of_its_spin_eV": 0.75, "hole_mass_mₑ": 9.3, "hole_masses_by_direction_mₑ": {"in the ab plane": 12, "along c": 6.5}, "hole_density_of_states_mass_mₑ": 7.8, "effective_density_of_valence_states_at_300_K_per_cm3": 5.5e+20, "distance_to_the_next_valence_band_of_its_spin_eV": 0.5}, "ground_state": {"method": "r²SCAN", "program": "dft", "energy_above_hull_meV_per_atom": 21, "magnetic_order": "antiferromagnetic", "kind_of_order_is_decided_in_this_method": false}, "notes_on_the_results": {"notes": ["HSE06 puts a band edge in another valley, so the masses may differ from these.", "The gap of these bands, 0.81 eV, is well under HSE06's, 3.02, but HSE06 can overstate the gaps of such compounds, so either may be the nearer.", "The magnetic cell is twice as large as the crystal's primitive cell. That folds the bands, so the next band can be the same one, brought from another wavevector.", "The remaining notes are on the crystal's structure and ground state.", "The magnetic order is undecided, since the lowest states are too close to rank with confidence.", "The gap depends on the order: in r²SCAN and on the same k-points, another state, with a net moment of 1.0 μB per formula unit, has a gap that is 0.10 eV narrower.", "In its magnetic order, a distortion strains the crystal by up to 0.3% and shifts atoms by up to 0.03 Å, which is averaged out in the structure that is given.", "Without a U, the gap in r²SCAN of a compound with moments on an open d shell can be several times too narrow."], "on_the_method": {"known_error": "We have no test on magnets or on bands as narrow as its electrons' and holes', whose masses depend strongly on the functional, and whose real carriers often hop as small polarons."}}, "run_times": {"this_property": ["r²SCAN single point with band energies, 4 runs (12 atoms, 192 k-points, spin-polarised): from 15 s (bands at 85 k-points) to 36 s (bands at 320 k-points) on 16 vCPUs (AMD EPYC), summing to 1.7 min.", "BoltzTraP2, band interpolation and Boltzmann transport (12 atoms, 4 bands, 139 irreducible k-points): 3 s on 4 vCPUs (Intel Xeon).", "Together these used 27 vCPU-minutes."]}}